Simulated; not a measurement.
{"formula": "K3Mn2Br3Cl4", "space_group": "Immm", "property": "magnetic ground state among collinear orders", "method": {"name": "r²SCAN+U+rVV10 (U = 1.7 eV on Mn)", "program": "dft", "known_error": "On oxides and halides with a U in our tests, it told rightly whether a magnet has a net moment or is an antiferromagnet in 158 of 184, missed measured ordered moments by 0.3 μB on average, and gave an order to 10 of 11 that really have none. Its competing phases and elements may have used any of our builds. Put on one zero, their energies agreed within 0.13 meV per atom in nine of ten, but about one magnetic run in fifty ended in another state."}, "notes": ["The moments are spins alone, and a site's is that within a sphere whose radius is about 0.4 of its atom's shortest bond.", "In our tests on five chlorides and bromides, the gap in r²SCAN with a U was up to 1.5 eV too narrow."], "caution": "Some of these results are doubtful; see the notes after them.", "values": {"magnetic_order": "antiferromagnetic", "kind_of_order_is_decided_in_this_method": true, "net_moment_μB_per_formula_unit": 0.0, "site_moments_μB": {"Mn": [4.41, -4.41]}, "list_of_orders": [{"order": "the ground state's order (spins opposed in all of the Mn–Mn pairs at 4.99 Å, all at 5.29 Å and all at 5.51 Å)", "energy_meV_per_magnetic_atom": -36}, {"order": "spins opposed in all of the Mn–Mn pairs at 4.99 Å, all at 5.29 Å and none at 5.51 Å", "energy_meV_per_magnetic_atom": -33}, {"order": "spins opposed in none of the Mn–Mn pairs at 4.99 Å, all at 5.29 Å and all at 5.51 Å", "energy_meV_per_magnetic_atom": -24}, {"order": "spins opposed in all of the Mn–Mn pairs at 4.99 Å, none at 5.29 Å and all at 5.51 Å", "energy_meV_per_magnetic_atom": -23}, {"order": "parallel spins", "energy_meV_per_magnetic_atom": 0}]}, "structure": {"cell": {"a": 4.989, "b": 5.295, "c": 26.014}, "sites": [["K", "2a", 0, 0, 0], ["K", "4i", 0, 0, 0.1826], ["Mn", "4i", 0, 0, 0.3942], ["Br", "2c", 0.5, 0.5, 0], ["Br", "4j", 0.5, 0, 0.0973], ["Cl", "4i", 0, 0, 0.2998], ["Cl", "4j", 0.5, 0, 0.3975]], "relaxed_in": "r²SCAN+U+rVV10 (U = 1.7 eV on Mn)", "starting_structure": "a calculated one from the Alexandria database"}, "ground_state": {"method": "r²SCAN+U+rVV10", "program": "dft", "energy_above_hull_meV_per_atom": 45}, "notes_on_the_results": {"notes": ["By their coarse meshes of k-points, the list's energies can be several meV off.", "Spins are opposed in all of the Mn–Mn pairs at 4.99 Å and in all at 5.29 Å. The pairs that Br or Cl bridges at over 140° are Mn–Cl–Mn at 4.99 Å (176°), all opposed; and Mn–Br–Mn at 5.29 Å (170°) and 5.51 Å (180°), all opposed.", "This is the lowest state found from ten collinear starts. The list's distances and energies, per Mn, are from rougher runs with fewer k-points, on the structure relaxed from parallel spins. With the full k-points, and relaxed only where that promised a gain, this state lies 36 meV per Mn below parallel spins. Relaxing this order promised next to no gain, so its structure is the one to which the parallel start relaxed. The list leaves out further states, from −19.2 up."]}}